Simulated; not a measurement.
{"formula": "SrRhSb2", "space_group": "Cmcm", "property": "Bader charges", "method": {"name": "r²SCAN+rVV10, with Bader's analysis of the density", "program": "our DFT code", "known_error": "In our tests on over 100 crystals, our DFT code's and VASP's mean charges of an element differed by 0.01 e in the median, and by about 0.3 e at most, in perchlorates, where our DFT code's match a calculation with all the electrons."}, "notes": ["Sites are numbered by element in the order of the structure's list, and are given only where an element's atoms differ by 0.05 e or more.", "A Bader charge is not an oxidation state: in a salt it's usually smaller, and in an alloy it also counts how the atoms share the space.", "Our own script averages the atoms' charges, and gives any maximum of the density on a bond between two like atoms of a non-metal or metalloid to those atoms.", "Electrons between the atoms, as in an electride, count as an atom's unless the density has a maximum there.", "The values leave out spin–orbit coupling."], "structure": {"cell": {"a": 4.651, "b": 18.318, "c": 4.812}, "sites": [["Sr", "4c", 0, 0.108, 0.25], ["Rh", "4c", 0, 0.3142, 0.25], ["Sb", "4c", 0, 0.4544, 0.25], ["Sb", "4c", 0, 0.7471, 0.25]], "relaxed_in": "r²SCAN+rVV10", "starting_structure": "a calculated one from the Alexandria database"}, "values": {"mean_charges_e": {"Sr": 1.42, "Rh": -0.84, "Sb": -0.29}, "charges_of_unlike_sites_e": {"Sb1": -0.63, "Sb2": 0.06}, "mean_basin_volumes_Å3": {"Sr": 20.0, "Rh": 22.3, "Sb": 30.1}}, "ground_state": {"method": "r²SCAN+rVV10", "program": "our DFT code", "energy_above_hull_meV_per_atom": 44, "magnetic_order": "none"}, "run_times": {"this_property": ["Our DFT code, r²SCAN+rVV10 single point with Bader charges (8 atoms, 450 k-points): 12 s on 16 vCPUs (AMD EPYC)."]}}